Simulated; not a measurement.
{"formula": "BaGa4O7", "space_group": "P6_3/m", "property": "surface energy and band edges", "of": {"face": "(0 0 0 1)", "terminations": ["BaO, with Ga at 1.85 Å beneath it as cut", "Ga, with 3 O at 0.47 Å beneath it as cut"]}, "method": {"name": "r²SCAN on a slab, with HSE06 for the band edges that are marked so", "program": "dft", "known_error": "In our tests on ten faces, ionisation energies were on average 0.4 eV off in HSE06 and 0.8 in r²SCAN, and up to 1.1 and 1.7 too low (MgO), and seven faces' affinities 0.3 and 0.4 eV off on average, and up to 0.9 and 1.2; the surface energy is untested."}, "notes": ["The band edges are the crystal's own, and leave out the face's states in the gap, which either side may hold.", "The cut breaks 13.4 Ba–O (2.83 Å) and 4.5 Ga–O (1.85 Å) bonds per nm², for the two new faces together.", "The slab's two sides differ, so its energy and stress are their means, and any pair of numbers is in the order of the terminations.", "The slab is bare and stoichiometric. A learned potential (PET-OMat) chose its cut and starting positions, from which r²SCAN relaxed it, with its middle held. A reconstruction may have been missed.", "The remaining notes are on the crystal's structure and ground state.", "The gap in r²SCAN is typically 20 to 30% too narrow, by our tests."], "caution": "The crystal's structure or ground state is in some doubt; see the notes after the results.", "values": {"mean_surface_energy_J_per_m2": 1.08, "ionisation_energy_eV": [4.59, 7.09], "electron_affinity_eV": [0.77, 3.27], "ionisation_energy_hse06_eV": [5.33, 7.77], "electron_affinity_hse06_eV": [0.43, 2.87], "filled_surface_states_above_valence_top_eV": 0.31, "mean_tensile_surface_stress_averaged_over_directions_N_per_m": 0.8, "outer_atoms_move_out_from_slab_middle_A": [{"Ba": -0.14, "O": 0.05}, {"Ga": -0.27}]}, "structure": {"cell": {"a": 5.08, "c": 13.707}, "sites": [["Ba", "2c", "1/3", "2/3", 0.25], ["Ga", "4e", 0, 0, 0.115], ["Ga", "4f", "1/3", "2/3", 0.5067], ["O", "2a", 0, 0, 0.25], ["O", "12i", 0.0076, 0.3557, 0.081]], "relaxed_in": "r²SCAN", "starting_structure": "a guess, made by putting other elements into another crystal's structure, and relaxing or resizing it with learned potentials", "slab": {"atoms": 48, "thickness_A": 27.4, "surface_cell": {"a": 5.08, "b": 5.08, "gamma": 120.0}}}, "ground_state": {"method": "r²SCAN", "program": "dft", "energy_above_hull_meV_per_atom": 0, "magnetic_order": "none"}, "notes_on_the_results": {"notes": ["The remaining notes are on the crystal's structure and ground state.", "Learned potentials relaxed some other structures of this formula and put them higher, and DFT didn't calculate them, so one may still be lower."]}, "run_times": {"this_property": ["The learned potential PET-OMat, first guess at the structure, which DFT may not use (24 atoms): 9 s on 4 vCPUs (Intel Xeon).", "The learned potential PET-OMat, screening and relaxations of candidate slabs, 4 runs: from 57 s (at most 128 atoms, 1 face) to 6.2 min (at most 128 atoms, 11 faces) on 16 vCPUs, summing to 13 min.", "r²SCAN relaxation in a fixed cell, 8 runs (cell with vacuum): from 11 s (24 atoms, 16 k-points, 5 steps) to 2.1 min (120 atoms, 8 k-points, 6 steps) on 16 vCPUs, summing to 7.7 min.", "r²SCAN single point, 11 runs (cell with vacuum): from 10 s (48 atoms, 16 k-points) to 67 s (120 atoms, 8 k-points) on 16 vCPUs, summing to 6.0 min.", "r²SCAN single point, 5 runs (24 atoms): from 12 s (32 k-points) to 30 s (48 k-points) on 4 vCPUs (AMD EPYC), summing to 1.7 min.", "r²SCAN single point with band energies, 4 runs (cell with vacuum): from 23 s (48 atoms, 16 k-points, bands at 14 k-points) to 2.7 min (120 atoms, 8 k-points, bands at 22 k-points) on 16 vCPUs (AMD EPYC), summing to 7.6 min.", "r²SCAN single point with band energies (24 atoms, 32 k-points, bands at 1 k-point): 12 s on 4 vCPUs (AMD EPYC).", "HSE06 single point with band energies (24 atoms, 32 k-points, bands at 1 k-point): 26 s on 16 vCPUs (AMD EPYC).", "HSE06 single point, 4 runs (cell with vacuum): from 24 s (24 atoms, 9 k-points) to 1.8 min (72 atoms, 3 k-points) on 16 vCPUs (AMD EPYC), summing to 4.2 min.", "Together these used 11 vCPU-hours.", "These runs were for 4 cuts of its faces together."]}}